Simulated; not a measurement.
{"formula": "Pt2CuZn5", "space_group": "I4/mmm", "property": "orbital make-up of the electronic states", "method": {"name": "r²SCAN, with Löwdin's projections of the states", "program": "our DFT code", "known_error": "In our tests on 61 crystals, our DFT code and VASP agreed within 0.05 eV on a centre and 1 point on a share nine times in ten, but another choice of orbitals often changes a share by 10 to 60% of itself, and typically moves a centre by 0.1 eV, or by 0.3 for an early metal's d and 0.7 for a metal's p."}, "notes": ["Our DFT code projects the states on free atoms' orbitals, made orthogonal by Löwdin's method, and our own script averages over energy, so counts and shares are approximate.", "A shell's centre is the mean energy of the middle 80% of its filled states, over all its element's atoms, and its marks are the means around their 10% and 90% points. Its count includes its share of the bonds, so a formally empty shell has one too.", "In our tests against measurement (in arXiv:1505.05245 and arXiv:2007.11150), r²SCAN put the d states of Zn and Cd 1.6 to 3.2 eV too high.", "Energies are from the Fermi level, and states are counted down to −12 eV, or −17 for Zn 3d. A shell may have gaps between its marks, so its centre is a mean and needn't be a level. Weight in a distant band can pull a mark far out, and the centre too.", "Densities of states are of both spins, and are converged to about 5%, except beside narrow peaks and in dips. Those at the Fermi level are averaged over about 0.1 eV, so beside a steep edge they take in its tail.", "These states are calculated without spin–orbit coupling, which would split Pt 5d."], "caution": "Some of these results are doubtful; see the notes after them.", "structure": {"cell": {"a": 4.453, "c": 11.119}, "sites": [["Pt", "4e", 0, 0, 0.2511], ["Cu", "2a", 0, 0, 0], ["Zn", "2b", 0, 0, 0.5], ["Zn", "8g", 0, 0.5, 0.1228]], "relaxed_in": "r²SCAN", "starting_structure": "a calculated one from the Alexandria database"}, "values": {"filled_shells": {"Pt 5d": {"electrons_per_atom": 9.4, "centre_eV": -3.52, "lower_mark_eV": -6.2, "upper_mark_eV": -1.8}, "Cu 3d": {"electrons_per_atom": 9.8, "centre_eV": -3.31, "lower_mark_eV": -4.4, "upper_mark_eV": -2.5}, "Zn 3d": {"electrons_per_atom": 10.0, "centre_eV": -7.75, "lower_mark_eV": -8.4, "upper_mark_eV": -7.0}}, "states_at_the_fermi_level_per_eV_per_atom": 0.3, "mean_states_per_eV_per_atom_in_ranges_from_the_fermi_level": {"−1.5 to 0 eV": 0.33, "−0.3 to 0 eV": 0.32, "0 to 0.3 eV": 0.29, "0 to 1.5 eV": 0.27}, "shares_at_the_fermi_level_percent": {"Pt 5d": 24, "Cu 3d": 4, "Zn 3d": 2, "the rest": 71}, "states_at_the_fermi_level_per_eV_per_atom_of_its_element": {"Pt 5d": 0.29, "Cu 3d": 0.09, "Zn 3d": 0.008}}, "ground_state": {"method": "r²SCAN", "program": "our DFT code", "energy_above_hull_meV_per_atom": 101, "magnetic_order": "none"}, "notes_on_the_results": {"notes": ["Within 1.5 eV of the Fermi level the density of states, per eV and atom and averaged over about 0.1 eV, is highest (0.45) at −0.95 eV. Within 1.5 eV of the Fermi level it is lowest (0.24) at +1.35 eV.", "The rest of the states lies in shells that aren't named, such as most elements' outer s, or in no orbital, as between the atoms. At the Fermi level it is so large that the named shells are a poor description. Most metals' empty p shells aren't projected on, so their neighbours' counts and shares take in part of that weight."]}, "run_times": {"this_property": ["Our DFT code, r²SCAN single point with density of states (8 atoms, 9×9×9 k-mesh, 16×16×16 k-mesh for the density of states): 14 s on 16 vCPUs (AMD EPYC)."]}}